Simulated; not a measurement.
{"formula": "K2Mo2O7", "space_group": "P-1", "property": "relaxed structure and ground state", "method": {"name": "r²SCANh", "program": "dft", "in_general": "The crystal is relaxed with density functional theory in a plane-wave PAW code, using r²SCANh, a hybrid of r²SCAN with a tenth of exact exchange, with spin. DFT starts from a learned potential's guess (PET-MAD or PET-OMat) where that lies near the starting structure, and from the starting structure too where the guess goes far. A few collinear magnetic orders are tried wherever a moment survives, and the relaxation keeps the starting symmetry unless such an order lowers it. All this is at 0 K, for perfectly ordered crystals, without zero-point energy, spin–orbit coupling, a Hubbard U or long-range dispersion forces. Here r²SCAN relaxes each crystal first and searches its magnetic orders. r²SCANh then relaxes it again on a coarser k-mesh, and its energy is corrected to the usual mesh by the change that r²SCAN shows between the two. That leaves an error of about 2 meV per atom in an insulator, and up to 20 in a metal. Where both functionals give a crystal no moments and a gap of over 0.15 eV, and r²SCAN shows that the coarser mesh displaces its structure, that is corrected in the same way."}, "values": {"volume_Å3_per_atom": 15.91, "density_g_per_cm3": 3.63, "formation_energy_eV_per_atom": -2.22, "band_gap_eV": 4.71, "least_direct_gap_eV": 4.71, "magnetic_order": "none"}, "structure": {"cell": {"a": 6.969, "b": 7.229, "c": 7.548, "alpha": 82.12, "beta": 68.36, "gamma": 85.73}, "sites": [["K", "2i", 0.1944, 0.3376, 0.3442], ["K", "2i", 0.261, 0.8805, 0.0644], ["Mo", "2i", 0.2538, 0.4119, 0.8067], ["Mo", "2i", 0.3272, 0.8499, 0.5538], ["O", "2i", 0.0093, 0.5905, 0.1502], ["O", "2i", 0.1197, 0.9604, 0.7107], ["O", "2i", 0.2138, 0.7087, 0.4539], ["O", "2i", 0.3233, 0.2711, 0.9805], ["O", "2i", 0.3508, 0.649, 0.7663], ["O", "2i", 0.3795, 0.3141, 0.5928], ["O", "2i", 0.4428, 0.0313, 0.3586]], "relaxed_in": "r²SCANh", "starting_structure": "a measured one from the Crystallography Open Database", "before_relaxation": {"space_group": "P-1", "cell": {"a": 6.95, "b": 7.24, "c": 7.51, "alpha": 82.5, "beta": 68, "gamma": 88}, "sites": [["K", "2i", 0.191, 0.3342, 0.3467], ["K", "2i", 0.2627, 0.8816, 0.0627], ["Mo", "2i", 0.255, 0.4122, 0.8045], ["Mo", "2i", 0.328, 0.8496, 0.5528], ["O", "2i", 0.0159, 0.5869, 0.1488], ["O", "2i", 0.1211, 0.9584, 0.7163], ["O", "2i", 0.211, 0.7072, 0.4487], ["O", "2i", 0.3221, 0.2749, 0.9817], ["O", "2i", 0.3384, 0.6463, 0.7686], ["O", "2i", 0.3829, 0.3165, 0.5852], ["O", "2i", 0.4449, 0.0365, 0.355]]}}, "measured": ["Measured at an unlisted temperature: a = 6.950 Å, b = 7.240 Å, c = 7.510 Å, α = 82.50°, β = 68.00° and γ = 88.00° (Kristallografiya 16, 742, 1971; COD 1530332). The relaxed volume is 0.8% larger. In the measured cell, the relaxed fractional coordinates put every atom within 0.09 Å of its measured place."], "notes_on_the_results": {"notes": ["Relaxed K₂Mo₂O₇: space group P-1, 22 atoms in the primitive cell, 15.91 Å³ per atom, 3.63 g/cm³", "Neighbours: K1 has 8 O (7 at 2.62 to 2.97 and 1 at 3.35 Å) [1 more O at 3.53 Å]. K2 has 9 O at 2.69 to 3.27 Å. Mo1 has 4 O (2 at 1.74, 1 at 1.75 and 1 at 1.83 Å) [MoO₄ tetrahedron, angles 106 to 113°]. Mo2 has 6 O (3 at 1.72 to 1.81 and 3 at 2.06 to 2.27 Å) [MoO₆ octahedron, uneven bonds, angles 76 to 104°]. O1 has 1 Mo at 1.74 Å and 2 K at 2.69 and 2.73 Å. O2 has 1 Mo at 1.72 Å and 3 K (1 at 2.83, 1 at 3.14 and 1 at 3.35 Å). O3 and O4 have 1 Mo at 1.73 to 1.74 Å and 3 K at 2.66 to 2.94 Å. O5 has 2 Mo at 1.83 and 2.06 Å (124° apart) and 2 K at 2.84 and 2.97 Å. O6 has 2 Mo at 1.75 and 2.27 Å (140° apart) and 1 K at 2.62 Å. O7 has 2 Mo at 1.81 and 2.21 Å (103° apart) and 3 K (1 at 2.72, 1 at 3.10 and 1 at 3.27 Å). The shortest Mo–Mo distance is 3.17 Å, K–K 3.61 Å and K–Mo 3.74 Å.", "Formation energy: −2.220 eV per atom, from bcc K (space group Im-3m), bcc Mo (space group Im-3m) and O₂ molecules.", "Magnetism: no moments.", "r²SCAN had relaxed the crystal to 15.99 Å³ per atom.", "Band gap (r²SCANh): 4.71 eV, direct, at a point near k = (0.43, −0.36, 0.48). The valence bands are as high at the zone-boundary point k = (0.5, 0.5, 0.5), to within 0.01 eV. The conduction bands are as low at a point near k = (0.52, 0.32, 0.39), to within 0.01 eV. On this structure r²SCAN's gap is 3.88 eV, and direct. Here k is in the reciprocal axes of the conventional cell."]}, "run_times": {"this_calculation": ["The learned potential PET-MAD, first guess at the structure, which DFT may not use (22 atoms): 13 s on 4 vCPUs (Intel Xeon).", "r²SCAN single point, 2 runs (22 atoms): 7 s (12 k-points) and 18 s (36 k-points, spin-polarised) on 4 vCPUs (AMD EPYC).", "r²SCAN single point, 2 runs (22 atoms, 120 k-points): 11 s each on 16 vCPUs (AMD EPYC).", "r²SCAN relaxation (22 atoms, 36 k-points, 7 steps): 85 s on 4 vCPUs (AMD EPYC 7R43).", "r²SCANh relaxation (22 atoms, 12 k-points, 7 steps): 34 s on 16 vCPUs (AMD EPYC).", "r²SCAN single point with band energies, 3 runs (22 atoms, 36 k-points): from 9 s (bands at 30 k-points) to 16 s (bands at 126 k-points) on 16 vCPUs, summing to 35 s.", "r²SCANh single point with band energies (22 atoms, 18 k-points, bands at 4 k-points): 75 s on 16 vCPUs (Intel Xeon).", "Together these used 52 vCPU-minutes."]}}